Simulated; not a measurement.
{"formula": "SmCrS3", "space_group": "Pnma", "property": "refractive index and optical absorption", "method": {"name": "r²SCAN by independent particles, moved to HSE06's gap, without excitons, local fields, phonons or spin–orbit coupling", "program": "our DFT code", "known_error": "We have no test on magnets or with 4f electrons held in the core, and in our tests on 54 other crystals with direct gaps over 1.2 eV, it missed the refractive index measured below the gap by 3% on average."}, "notes": ["In a magnet one shift for all transitions is crude, and those within an ion's own shell, which colour many such crystals, are missing. The 4f electrons of Sm are held in the core, so every transition from or to them is missing, and the real crystal can absorb light below these onsets.", "HSE06 can open a false gap in a magnetic chalcogenide, pnictide or intermetallic compound of V, Cr, Fe, Co or Ni that is really a metal, or make a real gap far too wide: in one of our tests three times the measured one.", "The onsets share the error of HSE06's gap. In our tests on 44 magnetic insulators of 3d metals, HSE06 missed the measured gap, mostly an edge of absorption, by 0.7 eV on average, and was usually too wide.", "The remaining notes are on the crystal's structure and ground state.", "The measured crystal that matches it was made under high pressure, and may be only metastable at normal pressure.", "Sm is calculated as trivalent, with its 4f electrons held in the core, so their moment and levels are left out. Its PAW file is pslibrary's, regenerated with an added f projector that was set by agreement with VASP.", "Sm's empty 4f level may really lie below the conduction band, and narrow the gap.", "r²SCAN can choose the wrong magnetic order, or give one to a crystal that really has none."], "caution": "Some of these results are doubtful; see the notes after them.", "structure": {"cell": {"a": 7.668, "b": 3.749, "c": 13.037}, "sites": [["Sm", "4c", 0.0908, 0.25, 0.1712], ["Cr", "4c", 0.345, 0.25, 0.949], ["S", "4c", 0.1943, 0.25, 0.7894], ["S", "4c", 0.3394, 0.25, 0.5058], ["S", "4c", 0.4833, 0.25, 0.1113]], "relaxed_in": "r²SCAN", "starting_structure": "a measured one from the Crystallography Open Database"}, "values": {"refractive_index_at_long_wavelengths": 3.08, "electronic_permittivity": 9.5, "refractive_index_at_589_nm": 3.76, "refractive_index_at_589_nm_by_polarisation": {"along a": 3.77, "along b": 4.0, "along c": 3.51}, "birefringence_at_long_wavelengths": 0.205, "birefringence_at_589_nm": 0.489, "abbe_number": null, "onset_of_direct_absorption_at_1_per_μm_eV": 1.7, "onset_above_band_gap_eV": 0.64, "onset_of_direct_absorption_at_10_per_μm_eV": 2.18, "direct_absorption_at_589_nm_per_μm": 7.0, "efficiency_of_an_ideal_solar_cell_0.5_μm_thick_by_direct_absorption_percent": 18.1}, "ground_state": {"method": "r²SCAN", "program": "our DFT code", "energy_above_hull_meV_per_atom": 0, "magnetic_order_without_4f_moments": "antiferromagnetic"}, "notes_on_the_results": {"notes": ["Every transition is moved up by 0.41 eV, which makes the least direct gap 1.06 eV, as in HSE06. That is also its band gap.", "The transition across r²SCAN's least direct gap, at Γ, is weak: its Kane energy 2|p|²/m is 0.01 eV, as a mean over polarisations (0.00 along a, 0.00 along b and 0.03 along c). The first transition at that point whose mean Kane energy is 1 eV or more lies 0.64 eV higher.", "Direct absorption that is under 1 per μm, but can still matter in a thick piece, begins at the least direct gap of 1.06 eV.", "Some polarisation reaches 1 per μm at 1.68 eV, and at 1.91 eV all of them do, a spread of 0.23 eV. By axis, it is first reached at 1.91 eV along a, 1.68 eV along b and 1.87 eV along c.", "Up to 8 eV, the mean ε₂, smoothed, has peaks of 10 at 4.5 eV and 9.8 at 5.9 eV.", "Light of 589 nm lies above the direct gap, so the index there is the real part of a complex one, which we haven't tested and which can change fast with the wavelength. The mean index rises by 0.0523 from 656 to 486 nm, for an Abbe number of 52.8, which doesn't count, since the crystal absorbs at or near those wavelengths.", "Sunlight (AM1.5G) offers 45.2 mA/cm² above the band gap of 1.06 eV, of which a film 500 nm thick on a mirror, with no reflection at its front, absorbs 26.1. With only the radiative loss of a perfect absorber with that gap, a film's efficiency would be 18.1%.", "The remaining notes are on the crystal's structure and ground state.", "Against the structure on which the magnetic orders were first compared, the lowest one's relaxation strains the crystal by up to 1.6% and shifts atoms by up to 0.07 Å.", "Without a U, the gap in r²SCAN of a compound with moments on an open d shell can be several times too narrow."]}, "run_times": {"this_property": ["Our DFT code, HSE06 single point with band energies, 2 runs (20 atoms, 24 k-points, bands at 1 k-point, spin-polarised): 6.6 to 8.4 min each on 16 vCPUs (AMD EPYC).", "Our DFT code, PBEsol+U single point, 6 runs (20 atoms, 8 k-points, spin-polarised): 10 to 19 s each on 4 vCPUs (AMD EPYC), summing to 94 s.", "Our DFT code, PBEsol+U search for the lowest filling of the orbitals (20 atoms, 8 k-points, spin-polarised, light settings): 11 s on 4 vCPUs (AMD EPYC).", "Our DFT code, r²SCAN single point with independent-particle optics, 2 runs (20 atoms, 112 k-points, spin-polarised): 61 s (1 k-point for the optics, 68 empty bands) and 12 min (114 empty bands) on 16 vCPUs (AMD EPYC).", "Together these used 7.5 vCPU-hours."]}}